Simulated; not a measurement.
{"material": "amorphous Si₆₉Al₃₁ oxynitride with 50% N", "nominal_atomic_percent": {"Al": 12.52, "N": 29.81, "O": 29.81, "Si": 27.87}, "how_its_cells_were_made": "The learned potential PET-MAD-S 1.6 cooled 6 melts of about 104 atoms (starting temperature 3800 to 4200 K) at 84 to 93 K/ps, with its pressure corrected to DFT's, to 45% of their starting temperature, and then to 300 K in a few ps. VASP, in r²SCAN+rVV10 without spin, then relaxed each glass's atoms and volume at 0 K. Springs kept the hot anions from pairing. So fast a quench leaves more disorder than a real glass has, and the composition may really crystallise or unmix.", "cell": "Number 3 of 6. One cell's values scatter about the glass's.", "atoms_in_the_cell": {"Al": 13, "N": 31, "O": 31, "Si": 29}, "structure": {"method": "A learned potential's quench, last relaxed in r²SCAN+rVV10 by our DFT code.", "cubic_cell_side_angstrom": 10.47, "positions_angstrom": {"Al": [[10.43, 0.26, 0.72], [2.56, 1.75, 2.33], [3.01, 7.55, 0.94], [8.51, 3.27, 8.56], [4.97, 5.8, 1.88], [9.82, 9.21, 5.36], [3.66, 10.02, 7.49], [2.02, 4.06, 4.66], [6.0, 8.85, 1.7], [8.41, 1.66, 5.74], [3.44, 10.09, 4.82], [7.18, 9.43, 6.84], [2.05, 7.35, 6.27]], "N": [[5.63, 1.97, 4.27], [3.39, 6.61, 9.78], [5.37, 5.0, 0.28], [10.15, 0.14, 9.31], [3.84, 0.86, 6.12], [9.67, 0.64, 4.66], [9.88, 4.17, 7.74], [3.55, 6.55, 7.07], [1.96, 0.45, 3.85], [5.13, 9.61, 3.99], [8.41, 6.52, 7.25], [4.38, 1.98, 1.86], [6.19, 10.35, 0.62], [3.92, 3.98, 5.52], [5.94, 6.53, 8.4], [0.98, 2.74, 5.55], [2.03, 3.42, 2.91], [8.9, 6.7, 1.74], [2.53, 8.32, 2.87], [3.07, 5.91, 2.08], [0.4, 7.07, 7.19], [4.83, 8.95, 8.6], [4.57, 6.73, 4.23], [7.31, 10.05, 8.53], [8.25, 1.95, 9.89], [5.45, 4.5, 3.17], [10.31, 9.73, 2.31], [6.41, 8.0, 5.99], [4.11, 4.1, 8.45], [6.86, 3.93, 8.68], [2.37, 10.42, 8.7]], "O": [[4.8, 7.63, 1.47], [5.1, 1.84, 9.58], [9.3, 1.43, 1.76], [1.82, 8.75, 0.33], [7.06, 8.19, 0.22], [5.71, 2.42, 6.99], [9.02, 9.1, 6.93], [9.67, 4.27, 3.08], [7.14, 0.32, 5.66], [6.96, 2.59, 1.92], [3.82, 10.35, 0.54], [2.74, 4.02, 0.28], [1.86, 4.56, 6.99], [1.11, 2.22, 8.26], [8.71, 1.66, 7.47], [0.86, 8.67, 4.77], [10.05, 5.23, 5.36], [7.97, 5.84, 9.98], [1.62, 0.92, 0.85], [6.75, 7.85, 3.08], [8.24, 3.23, 5.06], [7.52, 0.13, 3.15], [3.02, 8.91, 6.13], [2.05, 6.05, 4.69], [8.88, 8.26, 4.26], [7.92, 5.8, 4.07], [9.38, 7.92, 9.5], [8.93, 3.96, 0.77], [6.2, 5.3, 5.91], [0.73, 0.24, 6.57], [0.68, 5.28, 1.21]], "Si": [[5.65, 8.03, 4.48], [4.95, 1.06, 0.54], [8.9, 4.55, 4.45], [6.28, 0.39, 4.22], [2.96, 6.83, 3.52], [6.5, 5.34, 9.51], [8.27, 7.18, 3.29], [9.16, 0.3, 3.04], [8.24, 2.5, 0.96], [3.46, 4.86, 7.09], [6.73, 6.53, 6.88], [4.69, 2.25, 5.74], [9.64, 5.08, 1.68], [5.11, 5.11, 4.71], [9.86, 5.66, 6.92], [0.87, 1.12, 5.13], [0.78, 3.34, 7.17], [9.47, 7.76, 7.86], [2.41, 10.16, 10.34], [2.09, 4.57, 1.67], [8.57, 0.67, 8.87], [4.35, 7.23, 8.48], [1.24, 9.3, 3.28], [6.2, 9.42, 9.62], [5.46, 3.02, 8.48], [8.4, 7.23, 0.13], [5.56, 2.85, 2.75], [3.82, 4.95, 9.94], [0.93, 0.61, 8.21]]}}, "density": {"method": "The volume that VASP's r²SCAN+rVV10 gave after the learned potential's quench.", "known_error": "It was 4% from the measured density (root mean square) in 45 oxide glasses and dense films.", "g_per_cm3": 3.03}, "thermal_conductivity": {"method": "Calculated by the harmonic theory of Allen and Feldman, in r²SCAN+rVV10 without spin, by our plane-wave PAW DFT code. That relaxed the cell's atoms again at its volume, to 0.003 eV/Å, and found its force constants by perturbation theory, at 500 eV and Γ. They were interpolated to 4×4×4 wavevectors, with the long-ranged forces of the Born charges. A mode's diffusivity sums its couplings to the others by the heat flux, and we gave that sum's delta function a Gaussian's standard deviation of 1.6 meV, which is four spacings of the lower half of the modes. The modes have Bose–Einstein statistics, and the structure is frozen at every temperature. Anharmonicity, the long free paths of sound waves, any electrons' heat and a film's interfaces are left out.", "known_error": "It usually reads low, and it failed its check on films. For about 55 bulk oxide glasses at room temperature, it gave a median 0.8 of the measured value, and 0.65 to 1.1 for eight in ten. About a quarter of those were measured as diffusivities, which we multiplied by our own heat capacities. For 19 oxide and nitride films the median was 0.8 too, but that range was 0.5 to 1.6, and it predicted the changes between one laboratory's films no better than assuming none. In–Zn and In–Ga–Zn oxides read 0.45 to 0.75, and no oxide of Hf or Zr could be checked. Other temperatures are nearly unchecked, and the cold values can be much lower still, as Si₃N₄'s was at 100 K.", "cautions": ["Some of these results are doubtful; see the notes after them."], "at_300_k_w_per_m_k": 1.33, "along_x_y_and_z_at_300_k_w_per_m_k": [1.24, 1.28, 1.46], "by_temperature_w_per_m_k": {"100 K": 0.506, "150 K": 0.806, "200 K": 1.03, "250 K": 1.2, "300 K": 1.33, "400 K": 1.49, "500 K": 1.59, "600 K": 1.66}, "notes_on_the_results": {"cautions": ["In this cell, halving or doubling the Gaussian changes the value at 100 K by 11%."]}}, "dielectric_response": {"method": "Perturbation theory in r²SCAN+rVV10 by our DFT code, on a shifted 2×2×2 mesh, with the ions' part from the harmonic modes at Γ. One soft mode can dominate that part in a cell.", "known_error": "These weren't themselves checked against measurements. In 356 oxide cells both constants were a median 2% above those of a method in VASP, whose static constant erred by about 25% against measured oxides. That one was 1.6 to 1.8 times too high for five of nine films with much La or Zr, and only 0.4 to 0.6 of the four highest measured constants, those of Nb₂O₅, SrTa₂O₆, LaLuO₃ and a bismuth borate.", "electronic_dielectric_constant": 3.4, "static_dielectric_constant": 7.95, "mean_born_charges_e": {"Al": 2.87, "N": -2.28, "O": -1.95, "Si": 3.23}}, "run_times": ["r²SCAN+rVV10 relaxation, perturbation theory with a field and Allen–Feldman sums in our DFT code (104 atoms): 410 s on 16 vCPUs (AMD EPYC)."]}